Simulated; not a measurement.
{"formula": "MoO2", "space_group": "P4_2/mnm", "property": "orbital make-up of the electronic states", "method": {"name": "r²SCAN+U (U = 2.7 eV on Mo), with Löwdin's projections of the states", "program": "our DFT code", "known_error": "In our tests on eleven compounds of Cr to Ni, VASP's U, which acts on other orbitals than our DFT code's, gave the d states 1 to 9 points more of the valence edge, in one made the lowest empty state another band's, and moved the d states' centre up by up to 0.4 eV and the anion's p down by up to 0.6 in the five where those were compared, while another choice of orbitals often changes a share by 10 to 60% of itself."}, "notes": ["Our DFT code projects the states on free atoms' orbitals, made orthogonal by Löwdin's method, and our own script averages over energy, so counts and shares are approximate.", "A shell's centre is the mean energy of the middle 80% of its filled states, over all its element's atoms, and its marks are the means around their 10% and 90% points. Its count includes its share of the bonds, so a formally empty shell has one too.", "What a shell has below the lowest energy that is counted, as in the 2s bands of N, O and F, is left out, so its count can be short.", "Energies are from the Fermi level, and states are counted down to −12 eV. A shell may have gaps between its marks, so its centre is a mean and needn't be a level. Weight in a distant band can pull a mark far out, and the centre too.", "The U lowers the filled states of the shell that it acts on and raises the empty ones, so these figures depend on its size.", "Densities of states are of both spins, and are converged to about 5%, except beside narrow peaks and in dips. Those at the Fermi level are averaged over about 0.1 eV, so beside a steep edge they take in its tail.", "The rest of the states lies in shells that aren't named, such as most elements' outer s, or in no orbital, as between the atoms. Most metals' empty p shells aren't projected on, so their neighbours' counts and shares take in part of that weight.", "The remaining notes are on the crystal's structure and ground state.", "r²SCAN+U can choose the wrong magnetic order, or give one to a crystal that really has none."], "caution": "The crystal's structure or ground state is in some doubt; see the notes after the results.", "values": {"filled_shells": {"Mo 4d": {"electrons_per_atom": 3.7, "centre_eV": -4.05, "lower_mark_eV": -7.1, "upper_mark_eV": -0.8}, "O 2p": {"electrons_per_atom": 4.9, "centre_eV": -4.62, "lower_mark_eV": -6.8, "upper_mark_eV": -2.5}}, "states_at_the_fermi_level_per_eV_per_atom": 0.096, "mean_states_per_eV_per_atom_in_ranges_from_the_fermi_level": {"−1.5 to 0 eV": 0.36, "−0.3 to 0 eV": 0.14, "0 to 0.3 eV": 0.084, "0 to 1.5 eV": 0.19}, "shares_at_the_fermi_level_percent": {"Mo 4d": 60, "O 2p": 37, "the rest": 3}, "states_at_the_fermi_level_per_eV_per_atom_of_its_element": {"Mo 4d": 0.17, "O 2p": 0.053}}, "structure": {"cell": {"a": 4.654, "c": 3.202}, "sites": [["Mo", "2a", 0, 0, 0], ["O", "4f", 0.3034, 0.3034, 0]], "relaxed_in": "r²SCAN+U (U = 2.7 eV on Mo)", "starting_structure": "a calculated one from the Materials Project"}, "ground_state": {"method": "r²SCAN+U", "program": "our DFT code", "energy_above_hull_meV_per_atom": 0, "magnetic_order": "ferromagnetic"}, "notes_on_the_results": {"notes": ["Within 1.5 eV of the Fermi level the density of states, per eV and atom and averaged over about 0.1 eV, is highest (0.76) at −1.45 eV. It stays above half of that from −1.63 to −1.02 eV. Within 1.5 eV of the Fermi level it is lowest (0.082) at +0.10 eV.", "The remaining notes are on the crystal's structure and ground state.", "One compound that might be among its lowest competing phases, Mo₄O₁₁ (from the Materials Project, space group Pna2_1, with 60 atoms in its primitive cell), went uncalculated, so the energy above the hull may be too low.", "Learned potentials relaxed some other structures of this formula and put them higher, and DFT didn't calculate them, so one may still be lower.", "The electrons with a U may settle in several states, and this is the lowest that a search found in this cell.", "The crystal comes out as a metal with its U, which suits insulators: a U favours moments, and an order of charges or orbitals that would open a gap can be missed.", "A U works against bonds between atoms of Mo or W, and favours moments in their place: in our tests with r²SCAN, it removed the pairs of MoO₂'s measured structure, and took the real La₂Mo₂O₇ from 9 to 67 meV per atom above the hull. Here such atoms have moments and lie near enough to bond, so those moments, the structure and any gap may be false, and the crystal may seem more stable than it is."]}, "run_times": {"this_property": ["Our DFT code, r²SCAN+U single point with density of states (6 atoms, 704 k-points, 3,920-point k-mesh for the density of states, spin-polarised): 15 s on 16 vCPUs (Intel Xeon)."]}}